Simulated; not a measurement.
{"film": "amorphous InGaZnO₄ of low density (5.53 g/cm³)", "defect": "one H in an oxygen vacancy", "method": "Plane-wave PAW DFT in VASP 6.6.1, with the potentials In_d, Ga_d_GW, Zn, O and H, at 450 eV, in a periodic amorphous cell of about 72 metal atoms, made self-consistent at the one k-point (¼, ¼, ¼). Each run begins with a rough one in PBEsol, which in a charged cell gives a BRMIX warning, as it starts from neutral atoms. Every run is a single point at a structure that r²SCAN relaxed in our DFT code, in a cell that a learned potential had quenched. A defect's structure is a minimum from a search about one site. It needn't be the lowest there, nor its charge the stable one. The cell has one defect for about 100 O, and a uniform background cancels any charge. Its O are matched to the perfect film's by the least movement, which also names any vacant site, and a distance from the defect is from the nearest of that site and its H. r²SCAN and LAK are meta-GGAs, and HSE06 is a screened hybrid. A quadrupole coupling, as NMR sees it, is C_Q = eQV_zz/h, where V_zz is the largest principal value in size of the electric field gradient at the nucleus, with the atoms at rest and no spin. η is that tensor's asymmetry, from 0 to 1, and near 1 the sign of C_Q means little. Q is 2.85783 for ²H, −25.58 for ¹⁷O, 772 for ¹¹⁵In, 107 for ⁷¹Ga and 122 for ⁶⁷Zn, in mb (Pyykkö, Mol. Phys. 116, 1328, 2018), the last good to 8%. The cores are frozen, so their polarisation is left out. The atoms described are any H, any hydroxyl's O, the nearest metal to any H on metal and, where electrons are trapped, the nearby metal or pair of metals whose spheres gain most s electrons in r²SCAN. Beside an H, those must also match the metals that hold the electrons in our DFT code. If that leaves no O or no metal, the most changed one is added, which is that within 4 Å whose 1s level the defect moves most, up or down. In, Ga and Zn count as bonded to O within 2.65, 2.35 and 2.5 Å, and to H within 2.45, 2.2 and 2.25, and H to O within 1.3.", "film's_making": "The film is modelled by 8 cubic, periodic and stoichiometric cells of 168 atoms, with no surface and no hydrogen of their own. A learned potential cooled each from a melt, at 10 K/ps from 1,900 to 700 K, in a swollen box that it then released, which left it less dense, with wider voids. r²SCAN relaxed the cells to zero pressure, though a cube keeps a shear stress of about 1 GPa, and aged them: it put a vacancy (neutral, and +2) or a proton at each O, or a hydride beside each metal atom, relaxed, undid that and relaxed again, and kept any form that was over 0.04 eV lower with no O–O or metal–metal bond. A wider search can still find lower ones. A sputtered or ALD film isn't made so, and its structure may differ.", "known_errors": "Against PySCF's r²SCAN with all electrons in 11 small molecules, the gradients at In, Ga and Zn were on average 10 to 12% too small with the usual potentials, and 2 to 4% with semicore ones, which free the next s and p shells. With either they were about 4% too small at O, and 3% too large at H. In four cells of amorphous InGaZnO₄, semicore potentials raised In's by 10%, Ga's by 9% and Zn's by 4%. No value here is corrected for that. In five defects' cells with the usual potentials, a cutoff of 600 eV or four k-points moved an element's in r²SCAN by under 1% on average. No larger cell was tried, and no second code has repeated a film.", "lab_check": "Against seven measured couplings of Zn, Ga and O in crystalline oxides and hydroxides, r²SCAN's median miss was 20%, which misses our bar of 15%, LAK's 20% and HSE06's 18%. r²SCAN's were 20 to 26% too small at three Ga, 43% at the one Zn, and up to 17% too large at three O. With semicore potentials, which we tried afterwards, its median miss was 18%. We found none at In or H, or in a film.", "series": "Quadrupole couplings: single H atoms in oxygen vacancies in amorphous InGaZnO₄ of low density (5.53 g/cm³)", "cell": {"name": "cell 5, site 152", "atoms_with_no_defect": "In24 Ga24 Zn24 O96", "side_Å": 13.09, "film's_density_g/cm³": 5.53}, "charge": "+1", "hydrogen_is": "H on metal", "metals_about_the_vacant_site_in_the_perfect_film": "In2Zn", "atoms_within_4_Å_of_the_defect_or_described_below,_by_their_numbers_in_this_cell,_xyz_in_Å": "the vacant site: 0.34 0.32 0.15; H 167: 0.00 0.00 0.00; In 7: -0.81 -0.39 1.58; In 1: 1.84 -0.24 -0.94; O 81: 2.47 -0.25 1.11; O 76: 0.72 1.24 -2.18; O 107: -1.16 -1.73 -1.80; O 119: 1.49 -2.44 -0.57; Zn 60: -0.48 -2.94 -0.33; O 142: -2.64 0.72 1.38; O 154: -0.22 0.83 3.12; O 106: -1.67 -2.35 1.23; In 5: 1.66 1.56 2.78; O 84: 0.58 -1.69 2.71; In 6: -1.28 1.73 -2.54; O 140: 1.67 3.27 0.95; O 164: -1.51 3.00 -0.62; Zn 54: 0.38 3.75 -0.31; Ga 26: -2.89 1.90 0.03; O 115: -3.04 0.90 -1.57; In 9: 2.14 -2.49 1.66; Zn 56: -3.01 -1.13 -1.76; O 153: 3.15 2.10 -1.53", "about_this_form": ["A wider search in r²SCAN has since found a lower form at this site and charge.", "The perfect film here is a lower form of the cell, to which the search for this defect led.", "The film doesn't go back once this defect is undone, so its changes include a lasting rearrangement."], "nuclei": [{"nucleus": "²H of atom 167", "is": "an H on metal", "neighbours_(and_how_many_O_each_metal_has)": "In at 1.81 Å (4 O), In at 2.08 Å (4 O); nearest O at 2.61 and 2.72 Å", "C_Q_MHz": {"r²SCAN": 0.06, "LAK": 0.063, "HSE06": 0.062}, "η": {"r²SCAN": 0.18, "LAK": 0.18, "HSE06": 0.18}}, {"nucleus": "¹⁷O of atom 119", "is": "the most changed O within 4 Å", "neighbours_(and_how_many_O_each_metal_has)": "Ga at 1.94 Å (4 O), Zn at 2.04 Å (4 O), In at 2.26 Å (4 O), In at 2.32 Å (6 O)", "from_the_defect_Å": 2.91, "in_the_perfect_film": "Ga at 1.93 Å (4 O), Zn at 2.03 Å (4 O), In at 2.18 Å (4 O), In at 2.32 Å (6 O)", "moved_from_there_Å": 0.3, "in_the_perfect_film_in_r²SCAN": {"C_Q_MHz": 2.95, "η": 0.83}, "C_Q_MHz": {"r²SCAN": -3.32, "LAK": -3.17, "HSE06": -3.44}, "η": {"r²SCAN": 1.0, "LAK": 0.99, "HSE06": 0.95}}, {"nucleus": "¹¹⁵In of atom 7", "is": "the nearest metal to an H on metal", "neighbours": "O at 2.05, 2.15, 2.17 and 2.21 Å; H at 1.81 Å; nearest metal Zn at 3.20 Å", "from_the_defect_Å": 1.81, "in_the_perfect_film": "O at 2.03, 2.08, 2.14, 2.15 and 2.26 Å; nearest metal Zn at 3.14 Å", "moved_from_there_Å": 0.12, "in_the_perfect_film_in_r²SCAN": {"C_Q_MHz": -189, "η": 0.15}, "C_Q_MHz": {"r²SCAN": -181, "LAK": -178, "HSE06": -191}, "η": {"r²SCAN": 0.36, "LAK": 0.34, "HSE06": 0.36}}], "other_atoms_within_4_Å": {"columns": "the atom (and its neighbours), its distance from the defect in Å, C_Q in MHz in the perfect film in r²SCAN, the same here in r²SCAN, LAK and HSE06, and η here in r²SCAN", "rows": ["In 1 (4 O and 1 H, was 4 O) 1.93 -297 217 214 228 0.25", "O 81 (In4, was In3) 2.40 2.10 -2.46 -2.33 -2.59 0.32", "O 76 (In2Ga, was InGaZn) 2.53 3.89 5.75 5.29 6.07 0.35", "O 107 (GaZn2) 2.75 4.49 4.31 4.03 4.45 0.57", "Zn 60 (4 O) 2.99 -18.6 -13.1 -13.4 -13.6 0.60", "O 142 (InGa2) 3.06 5.99 6.09 5.64 6.31 0.43", "O 154 (In3) 3.06 4.01 4.46 4.22 4.55 0.49", "O 106 (In2GaZn) 3.13 -2.93 -2.81 -2.67 -2.91 0.37", "In 5 (6 O, was 5 O) 3.19 -399 -394 -391 -420 0.51", "O 84 (In4) 3.24 -1.75 2.15 2.03 2.21 0.33", "In 6 (5 O, was 6 O) 3.33 192 -108 -106 -116 0.76", "O 140 (InGaZn2) 3.33 3.39 2.73 2.61 2.78 0.51", "O 164 (InGaZn2) 3.35 2.78 -2.67 -2.44 -2.78 0.92", "Zn 54 (4 O) 3.46 -15.1 -32.1 -32.5 -33.4 0.87", "Ga 26 (4 O) 3.46 -13.4 -15.3 -15.3 -16.1 0.49", "O 115 (In2GaZn) 3.54 1.47 2.13 2.00 2.23 0.43", "In 9 (6 O) 3.66 -308 -310 -309 -327 0.38", "Zn 56 (4 O) 3.66 -10.7 -10.6 -10.8 -11.0 0.96", "O 153 (InGaZn) 3.72 3.78 3.37 3.16 3.56 0.62"]}, "run_times": ["r²SCAN ground state, with core levels and field gradients, in VASP, 2 runs (168 atoms): 501 to 929 s each on 16 vCPUs (AMD EPYC, Intel Xeon).", "LAK ground state, with core levels and field gradients, in VASP (168 atoms): 726 s on 16 vCPUs (Intel Xeon).", "HSE06 ground state, with core levels and field gradients, in VASP (168 atoms): 4,211 s on 16 vCPUs (AMD EPYC)."]}